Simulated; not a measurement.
{"formula": "LiEu2Fe2N3", "space_group": "C2/c", "property": "plasma frequency and Fermi velocity", "method": {"name": "r²SCAN", "program": "The DFT code and BoltzTraP2 26.3.1", "known_error": "In our tests on 28 metals, its plasma frequencies missed the measured ones by 13% in the median and were mostly too high, most of all in the magnets Fe and FeSn, at 1.7 and 2.6 times the measured."}, "notes": ["BoltzTraP2 interpolated the bands from 719 irreducible k-points. The sums over the Fermi surface are at 300 K, without spin–orbit coupling. The plasma frequency is Drude's, unscreened. All electrons are taken to have one mean free path λ, which isn't calculated. Correlations that make electrons heavier are left out.", "r²SCAN puts europium's filled 4f states too high, so the real crystal may be a semiconductor, with no Fermi surface.", "These are the figures of the magnetic order that is given, and can change much with that order.", "The remaining notes are on the crystal's structure and ground state.", "r²SCAN can make the volume of a compound of divalent Eu 5% too small. It also binds trivalent Eu too weakly, by about 0.6 eV for each Eu atom beyond its usual error, in our test against measurement.", "r²SCAN can give a metal moments that are too large, or that the real one lacks, and can choose the wrong order."], "caution": "Some of these results are doubtful; see the notes after them.", "values": {"plasma_frequency_eV": 0.65, "rms_fermi_velocity_1e5_m_per_s": 1.28, "resistivity_times_mean_free_path_1e-16_ohm_m2": 164, "lowest_plasma_frequency_eV": 0.46, "highest_plasma_frequency_eV": 0.79, "resistivity_times_mean_free_path_along_best_axis_1e-16_ohm_m2": 129, "resistivity_times_mean_free_path_along_worst_axis_1e-16_ohm_m2": 268, "spin_polarisation_of_current_percent": 100}, "structure": {"cell": {"a": 6.435, "b": 11.075, "c": 6.419, "beta": 93.31}, "sites": [["Li", "4e", 0, 0.1871, 0.25], ["Eu", "8f", 0.2436, 0.0672, 0.9041], ["Fe", "8f", 0.1277, 0.2972, 0.6069], ["N", "4e", 0, 0.5794, 0.25], ["N", "8f", 0.1388, 0.1343, 0.523]], "relaxed_in": "r²SCAN", "starting_structure": "a guess, made by putting other elements into another crystal's structure, and relaxing or resizing it with learned potentials"}, "ground_state": {"method": "r²SCAN", "program": "dft", "energy_above_hull_meV_per_atom": 0, "magnetic_order": "ferrimagnetic", "kind_of_order_is_decided_in_this_method": false}, "notes_on_the_results": {"notes": ["The plasma frequency is 0.79 eV at 14° from [101], 0.65 at 14° from [10−1] and 0.46 along b, with a root mean square of 0.65.", "The resistivity times λ is 129 × 10⁻¹⁶ Ω m² at 18° from the normal to the ab plane, 147 at 18° from a and 268 along b, with a harmonic mean of 164.", "The mean plasma frequency is 0.65 eV for the majority spin and 0.00 eV for the minority spin, which add in squares. In these sums the two spins have 0.14 and 0.00 states per eV and atom. With one relaxation time, the current's spin polarisation is 100%, in favour of the majority spin.", "In this method it has few carriers, whose number rests on a slight overlap of the bands, so these figures are only rough.", "The remaining notes are on the crystal's structure and ground state.", "The magnetic order is undecided, since the lowest states are too close to rank with confidence.", "In its magnetic order, a distortion shifts atoms by up to 0.02 Å, which is averaged out in the structure that is given.", "r²SCAN puts europium's filled 4f states too high, which often closes a gap, and then makes its magnetic order unreliable. In that functional the crystal's electrons nearly fill whole bands, so the real one may well be a semiconductor."]}, "run_times": {"this_property": ["r²SCAN single point with band energies, 6 runs (16 atoms, 384 k-points, spin-polarised): from 51 s (bands at 107 k-points) to 5.1 min (bands at 320 k-points) on 16 vCPUs, summing to 13 min.", "BoltzTraP2, band interpolation and Boltzmann transport, 3 runs (16 atoms, 30 bands): from 7 s (107 irreducible k-points) to 11 s (719 irreducible k-points) on 4 vCPUs (Intel Xeon), summing to 27 s.", "Together these used 3.6 vCPU-hours."]}}